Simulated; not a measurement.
{"formula": "La3BiO3", "space_group": "C2/m", "property": "large polarons", "method": {"name": "r²SCAN, by Fröhlich's model and Feynman's solution of it, from the band masses, the Born charges and the vibrations at Γ", "program": "dft", "known_error": "In our tests on six simple semiconductors and halides, the electrons' coupling lay within 20% of the value that follows from measurements in five (listed by Devreese, arXiv:cond-mat/0004497) and was half of it in CuCl (whose measured phonon we took from memory), and holes, edges of d or f bands and compounds of Pb, Bi or Po weren't tested."}, "notes": ["Spin–orbit coupling is left out. Where an edge is made of the levels of Bi, other than s levels, it can change that carrier's mass severalfold, and the other values change with the mass.", "Masses are in electron masses, at the polar phonons' energy from each band edge, and α is the Fröhlich coupling. The model leaves out short-range forces, which can trap a carrier whatever its α.", "Here k is in the reciprocal vectors of the cell that is given.", "The remaining notes are on the crystal's structure and ground state.", "With spin–orbit coupling a gap in r²SCAN is usually too narrow, so it needn't be nearer the real one than the gap without."], "caution": "Some of these results are doubtful; see the notes after them.", "structure": {"cell": {"a": 13.94, "b": 4.163, "c": 12.413, "beta": 118.75}, "sites": [["La", "4i", 0.1206, 0, 0.4426], ["La", "4i", 0.1284, 0, 0.9024], ["La", "4i", 0.3487, 0, 0.7951], ["Bi", "4i", 0.3772, 0, 0.3171], ["O", "4i", 0.0633, 0, 0.2007], ["O", "4i", 0.3105, 0, 0.5897], ["O", "4i", 0.3405, 0, 0.9885]], "relaxed_in": "r²SCAN", "starting_structure": "a guess, made by putting other elements into another crystal's structure, and relaxing or resizing it with learned potentials"}, "values": {"electron_frohlich_coupling": 1.55, "electron_polaron_binding_meV": 60, "electron_polaron_mass_m_e": 1.5, "hole_frohlich_coupling": 1.48, "hole_polaron_binding_meV": 59, "hole_polaron_mass_m_e": 0.57, "mean_longitudinal_polar_phonon_meV": 38}, "ground_state": {"method": "r²SCAN", "program": "dft", "energy_above_hull_meV_per_atom": 0, "magnetic_order": "none"}, "notes_on_the_results": {"notes": ["ε∞ is 8.90 and ε₀ is 28.7, and 1/ε∞ − 1/ε₀, as a mean over directions, is 0.0792. The longitudinal polar modes that screen most lie between 12 and 61 meV. One mean stands for them only roughly.", "Electrons, at a point near k = (1, 0.22, 0): the conductivity mass is 1.0, and α uses ⟨√m⟩² = 1.0. Summed over the polar modes, α is 1.55, and with a mean phonon of 38 meV the length √(ħ/2mω) is 10.0 Å. The polaron is bound by 59.6 meV, and its mass is 1.5. With the band's anisotropy, the coupling adds to the polaron's mass, to first order, as α = 1.86 would in a round band. By direction and band, the masses run from about 0.46 to 2.4 or more, so one mass stands for them only roughly. Another valley at a point near k = (1, 0.35, −0.5), 0.05 eV further from the gap, is left out.", "Holes, at Γ: the conductivity mass is 0.34, and α uses ⟨√m⟩² = 0.78. Summed over the polar modes, α is 1.48, and with a mean phonon of 39 meV the length √(ħ/2mω) is 11.2 Å. The polaron is bound by 58.8 meV, and its mass is 0.57. With the band's anisotropy, the coupling adds to the polaron's mass, to first order, as α = 2.65 would in a round band. By direction and band, the masses run from about 0.11 to 9.7 or more, so one mass stands for them only roughly.", "Each band within 0.12 eV of an edge is calculated out to 0.4 Å⁻¹ from it, and interpolated smoothly between the calculated directions. The conductivity mass is from the carriers' mean squared speed in those bands, by Boltzmann's weights. Their kT is set to two fifths of the phonons' energy, so that a parabolic band's current would be carried at that energy.", "For the coupling and the range of masses, a band is taken as a parabola in each direction, which understates α and the polaron's mass where it flattens further out. Where it doesn't reach the phonons' energy, the parabola is fitted where it comes nearest to that, and is rough. In the coupling, a split-off band counts by its Boltzmann factor at 300 K, or is left out if it's over 0.04 eV away and flat in some direction. A polaron's mass is the conductivity mass times the factor that Feynman's whole solution gives for the ellipsoid that best fits its band.", "With so narrow a calculated gap, ε∞ and a light band's mass can be far off, and the polarons' values with them.", "The remaining notes are on the crystal's structure and ground state.", "At its size, the gap in r²SCAN is typically 20 to 40% too narrow, by our tests, and can be under half the real one."]}, "run_times": {"this_property": ["r²SCAN DFPT Γ-point phonons, permittivity and Born charges with their ground state (14 atoms, 80 k-points, 512-point k-mesh for the field's response in a reduced basis): 32 min on 16 vCPUs (AMD EPYC).", "r²SCAN single point with band energies, 2 runs (14 atoms, 80 k-points): 21 s (bands at 105 k-points) and 36 s (bands at 197 k-points) on 16 vCPUs.", "r²SCAN single point with band energies, 5 runs (14 atoms, 80 k-points): from 39 s (bands at 1 k-point) to 3.3 min (bands at 169 k-points) on 4 vCPUs (Intel Xeon), summing to 5.9 min.", "Together these used 9.1 vCPU-hours."]}}